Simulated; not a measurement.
{"material": "P6₃/mmc Ho(10-10) on Fm-3m HoS(100)", "family": "joints between two conductors", "design": {"substrate": "HoS", "film": "Ho", "fit": 1}, "method": "One abrupt interface between two stoichiometric slabs in vacuum, at 0 K, with the film strained to the substrate. Each crystal was relaxed beforehand in r²SCAN+rVV10 in VASP. The learned potential PET-MAD ranked its faces and endings, and with D3 chose the arrangement, and but for a ferromagnet set the film's thinning and inner displacements and each slab's far face, which DFT holds as they are. r²SCAN+rVV10 in our DFT code (PAW, 480 eV, dipole correction) relaxed up to 6 Å on each side of the interface, and the same atoms of each slab alone, for up to three pairs of endings. The values are those of the pair with the highest work of separation less what its two cuts cost in the potential.", "check_against_measurements": {"summary": "The works were compared with published values for 30 pairs. The 6 pairs of solid elements, whose values rest on estimated surface energies, were 0.27 J/m² off (root mean square), but the 24 of a metal on a carbide, nitride or boride, mostly measured as liquid drops and then raised by 28% (the median by which the solid metals' calculated surface energies exceed their liquids' measured surface tensions), were 1.3 J/m² too high on average, and their differences hardly beat predicting none (1.15 against 1.26 J/m²). The work functions of 41 faces, nearly all of elements, were 0.31 eV off, and 0.11 eV too low on average. Works between other compounds, and the distance, are unchecked. About a fifth of the library was added after this comparison: most of its magnets, ordered alloys and semimetals, every crystal of over 24 atoms, and those with Pr, Nd or a noble gas.", "properties": {"work of separation": {"bar": "missed, with an error in a change of 1.18 J/m², against a bar of 0.45 and 1.44 for predicting no change", "least_change_taken_as_resolved": "1.45 J/m²"}, "contact potential": {"bar": "missed, with an error in a change of 0.41 eV, against a bar of 0.30 and 0.82 for predicting no change", "least_change_taken_as_resolved": "0.45 eV"}}}, "warnings": ["The 4f electrons of Ho are held in the core, as for a trivalent atom.", "Nothing tests whether the two crystals would react, or whether this interface could be grown. Other faces, endings or oxygen contents can give very different values."], "caution": "Some of these results are doubtful; see the notes after them.", "substrate": {"formula": "HoS", "space_group": "Fm-3m", "lattice_lengths_A": [5.457, 5.457, 5.457], "face": "(100)", "cells_in_the_ending": 1, "outer_planes_before_relaxing": "HoS, HoS at 2.7 Å", "bare_work_function_eV": 2.42}, "film": {"formula": "Ho", "space_group": "P6_3/mmc", "lattice_lengths_A": [3.595, 3.595, 5.544], "face": "(10-10)", "cells_in_the_ending": 1, "outer_planes_before_relaxing": "Ho, Ho at 1.0 Å", "bare_work_function_eV": 3.52}, "fit": "3 cells of Ho(10-10) on 4 of HoS(100), with [0001] along [001], in 59.6 Å² and 64 atoms; the film is strained by +1.2% and −1.6% in the plane and +0.1% along its normal", "values": {"work_of_separation_J_per_m2": 1.42, "shortest_distance_across_A": 2.67, "contact_potential_eV": 1.1}, "standard_errors": {}, "definitions": {"work_of_separation_J_per_m2": "The energy to part the interface into two relaxed slabs, with the film still strained.", "shortest_distance_across_A": "The shortest distance between an atom of the substrate and one of the film.", "contact_potential_eV": "The film's work function less the substrate's, on the bare faces that join."}, "search": ["the learned potential PET-MAD, with D3's dispersion, relaxed 32 placings, and has a work of separation of 1.35 J/m² for this one", "HoS ends, before relaxing and in one cell of its face, in HoS, HoS at 2.7 Å", "Ho ends, before relaxing and in one cell of its face, in Ho, Ho at 1.0 Å", "the potential has no spin, and was given Y in place of Ho"], "other_endings": [], "bonding": "shortest distance across 2.67 Å (Ho–S, the film's atom first); contacts within 1.17 times their covalent radii and 0.7 Å of both atoms' shortest: Ho–S 8.4 per nm² at 2.67–2.97 Å, Ho–Ho 8.4 per nm² at 3.20–3.64 Å", "structure": {"cell_A": [[3.859, 3.859, 0.0], [-7.718, 7.718, 0.0], [0.0, 0.0, 38.4]], "symbols": "Ho S Ho S Ho S Ho S Ho S Ho S Ho S Ho S Ho S Ho S Ho S Ho S Ho S Ho S Ho S Ho S Ho S Ho S Ho S Ho S Ho Ho Ho Ho Ho Ho Ho Ho Ho Ho Ho Ho Ho Ho Ho Ho Ho Ho Ho Ho Ho Ho Ho Ho", "substrate_atoms": 40, "positions_from_the_learned_potential_A": [[-3.86, 3.86, 7.37], [-1.93, 5.79, 7.05], [-1.93, 5.79, 9.93], [-3.86, 3.86, 10.0], [-3.86, 3.86, 12.72], [-1.93, 5.79, 12.72], [-1.93, 5.79, 15.43], [-3.86, 3.86, 15.48], [-0.0, 7.71, 18.26], [-1.93, 5.79, 18.1], [-3.86, 7.72, 7.37], [-5.79, 5.79, 7.05], [-1.93, 9.65, 9.93], [-3.86, 7.72, 10.0], [-3.86, 7.72, 12.72], [-1.93, 9.65, 12.72], [-5.79, 5.79, 15.5], [-3.87, 7.73, 15.44], [-3.8, 7.66, 18.11], [-5.79, 5.79, 18.29], [-0.0, 0.0, 7.37], [1.93, 1.93, 7.05], [-5.79, 9.65, 9.93], [-0.0, 0.0, 10.0], [0.0, 0.0, 12.72], [1.93, 1.93, 12.72], [1.93, 1.93, 15.54], [3.86, 3.86, 15.62], [-3.87, 11.56, 18.81], [-5.8, 9.64, 18.44], [-0.0, 3.86, 7.37], [-1.93, 1.93, 7.05], [1.93, 5.79, 9.93], [-0.0, 3.86, 10.0], [0.0, 3.86, 12.72], [1.93, 5.79, 12.72], [-1.93, 1.93, 15.5], [0.01, 3.85, 15.44], [-0.05, 3.92, 18.11], [-1.92, 1.93, 18.29], [2.54, 5.14, 31.35], [1.9, 1.93, 30.23], [1.25, 6.43, 28.25], [0.61, 3.21, 27.17], [2.5, 5.18, 25.06], [1.9, 1.92, 24.17], [1.32, 6.36, 21.48], [0.82, 3.0, 21.05], [-0.03, 7.72, 31.35], [-0.68, 4.5, 30.23], [-1.32, 9.0, 28.25], [-1.96, 5.78, 27.17], [-0.03, 7.71, 24.85], [-0.66, 4.47, 23.87], [-1.37, 9.05, 21.46], [-1.95, 5.78, 20.79], [-2.6, 10.29, 31.35], [-3.25, 7.07, 30.23], [3.83, 3.86, 28.25], [-4.53, 8.36, 27.17], [-2.56, 10.24, 25.05], [-3.26, 7.08, 23.87], [3.83, 3.85, 22.25], [-4.73, 8.55, 21.05]], "relaxed_positions_A": [[-3.86, 3.86, 7.37], [-1.93, 5.79, 7.05], [-1.93, 5.79, 9.93], [-3.86, 3.86, 10.0], [-3.86, 3.86, 12.72], [-1.93, 5.79, 12.72], [-1.93, 5.79, 15.43], [-3.86, 3.86, 15.41], [-0.01, 7.71, 18.12], [-1.94, 5.79, 18.08], [-3.86, 7.72, 7.37], [-5.79, 5.79, 7.05], [-1.93, 9.65, 9.93], [-3.86, 7.72, 10.0], [-3.86, 7.72, 12.72], [-1.93, 9.65, 12.72], [-5.81, 5.8, 15.5], [-3.87, 7.72, 15.4], [-3.8, 7.65, 18.04], [-5.79, 5.78, 18.23], [-0.0, 0.0, 7.37], [1.93, 1.93, 7.05], [-5.79, 9.65, 9.93], [-0.0, 0.0, 10.0], [0.0, 0.0, 12.72], [1.93, 1.93, 12.72], [1.92, 1.93, 15.54], [3.85, 3.86, 15.57], [-3.87, 11.57, 18.78], [-5.8, 9.64, 18.36], [-0.0, 3.86, 7.37], [-1.93, 1.93, 7.05], [1.93, 5.79, 9.93], [-0.0, 3.86, 10.0], [0.0, 3.86, 12.72], [1.93, 5.79, 12.72], [-1.92, 1.91, 15.5], [0.0, 3.85, 15.4], [-0.08, 3.92, 18.04], [-1.94, 1.93, 18.23], [2.56, 5.14, 30.95], [1.91, 1.92, 29.84], [1.27, 6.42, 27.85], [0.63, 3.21, 26.77], [2.5, 5.19, 24.75], [1.91, 1.92, 23.98], [1.45, 6.25, 21.11], [0.87, 2.97, 20.94], [-0.01, 7.71, 30.95], [-0.66, 4.5, 29.84], [-1.3, 9.0, 27.85], [-1.95, 5.78, 26.77], [-0.02, 7.71, 24.44], [-0.62, 4.45, 23.61], [-1.48, 9.18, 21.11], [-1.94, 5.78, 20.75], [-2.59, 10.28, 30.95], [-3.23, 7.07, 29.84], [3.84, 3.85, 27.85], [-4.52, 8.35, 26.77], [-2.53, 10.23, 24.75], [-3.28, 7.11, 23.61], [3.85, 3.85, 22.09], [-4.76, 8.6, 20.94]], "largest_force_eV_per_A": 0.032}, "notes_on_the_results": {"known_limit": "Where our DFT code holds a lanthanide's 4f shell in the core, it uses pslibrary's PAW files with an added f projector. That projector was set by agreement with VASP, so a repeat in VASP isn't wholly independent. "}, "run_times": ["structure search with the learned potential PET-MAD and D3 (64 atoms): 69 s on 16 vCPUs (Intel Xeon).", "r²SCAN+rVV10 relaxation of a slab in our DFT code, 3 runs (24 to 64 atoms): 46 to 148 s each on 16 vCPUs (AMD EPYC).", "r²SCAN+rVV10 single point of a slab in our DFT code, 3 runs (24 to 64 atoms): 26 to 142 s each on 16 vCPUs (AMD EPYC)."]}